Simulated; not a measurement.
{"property": "core-level binding energies and their shifts (XPS)", "surface": "amorphous SiO₂ with 4.1 OH per nm²", "species": "SiH3(NiPr2) ((diisopropylamino)silane), adsorbed whole. No atom of it is within bonding distance of the surface. It accepts 1 hydrogen bond.", "structure_from": "r²SCAN+rVV10 in our DFT code relaxed it, after a search with a learned potential. It's the lowest structure found in which the adsorbate stays whole, but the search also met a lower product of a reaction. In that functional it lies at -1.10 eV from the clean slab and the free adsorbate.", "series": ["Core levels after adsorption of the monoaminosilanes on amorphous SiO₂ with 4.1 OH per nm², changing the amino group", "Core levels after adsorption of SiH3(NiPr2) on hydroxylated amorphous oxides, changing the oxide", "Core levels after adsorption of SiH3(NiPr2) on hydroxylated SiO₂, changing its form and face", "Core levels after adsorption of SiH3(NiPr2) on the metals, nitrides and oxides that meet in selective deposition, changing the surface", "Core levels after adsorption of SiH3(NiPr2) on amorphous SiO₂, changing how the surface is ended"], "slab": "The slab was cut from a glass that the learned potential PET-MAD-S 1.6 quenched from the melt, and that r²SCAN+rVV10 relaxed to zero stress. Its lower part is held, and the cut bonds there are capped with H or OH. That potential chose which silanols to condense, and annealed the top, and r²SCAN+rVV10 then chose among several forms. Here its cell has 60 O, 30 Si, 29 H, 6 C and N in all, on 1.45 nm², which makes 0.69 of the added species per nm². This is one patch of 1.5 nm² of one glass, whose sites differ from each other and from other patches'. It has strained small rings, and hollows about 5 Å deep. The clean face is metastable, as a rearranged form of a slab of 101 atoms lies about 1.6 eV lower in r²SCAN+rVV10.", "definition": "A binding energy is the energy that takes one electron out of that atom's core shell, with the other electrons relaxed and the nuclei held, as in the main line of an X-ray photoelectron spectrum (XPS). It counts from the clean face's vacuum level, with the substrate's own lines held where they are on the clean face, as spectra are aligned in practice. A measured spectrum counts from the sample's Fermi level, and so lies several eV lower, so it's the distances between the lines here, the substrate's included, that compare with one. A shift is this line less the other, so that a positive one is a higher binding energy. Its initial-state part is the change in the depth of the shell's Kohn–Sham level without a hole, and its final-state part is the rest, which is negative where the hole is better screened. Satellites, multiplets and vibrations are left out.", "method": "Plane-wave PAW DFT in VASP 6.6.1, in r²SCAN, HSE06 and PBEsol, all on that one structure, with a cutoff of 450 eV, real-space projectors, Gaussian smearing of 0.05 eV, the Γ point, and the Coulomb kernel cut off across the vacuum. The PAW files are O, Si_GW, H, C and N_GW. Each energy is the difference of two self-consistent total energies, with and without the hole (ΔSCF). The hole is spherical and has no spin, and the rest of the core is frozen. The runs have no spin. The electron leaves the slab. Our own classical correction turns the thin slab, with a hole in every cell, into a thick solid with one hole. It treats the hole as a charge in a layered dielectric (after Komsa and Pasquarello, Phys. Rev. Lett. 110, 095505, 2013), whose permittivity is the slab's own answer to a field in r²SCAN. With a hole the bands' fillings are held, with few or no empty bands, so VASP's warnings of too few bands and of their order are expected. The energy is minimised until a step gains under 3 meV, or for at most 16 steps (twice, if those still gain over 30), in PBEsol from the ground state's orbitals, and then in each other functional from the last one's. That aims at the state which grows out of the ground state, though where the hole pulls an empty level down, electrons can drift into it. Charges are Bader's, from critic2, and count the hole's own. They're only a rough guide to a shift, since a hole makes its atom's basin swell, and the border between two atoms of one element moves easily. So a species' gain of Bader electrons overstates what the hole draws from the slab, most of all where its atom is bonded to the surface. A bond here is a distance within about 0.4 Å of the sum of two covalent radii.", "scale": "The calculation gives only differences, so each functional is made to match one measured line of each element, which no shift depends on: Si 2p3/2 at 107.1 eV in SiH4 gas (our estimate from the 107.3 eV that Ozaki et al., 2016 give for Si 2p, which we take for the doublet's centre); N 1s at 405.52 eV in NH3 gas (as given by Jana and Herbert, 2023); C 1s at 290.84 eV in CH4 gas (as given by Wang and Chong, 2025); O 1s at 539.9 eV in H2O gas (as given by Ozaki et al., 2016).", "known_errors": "Our lab check was on OH, water and small molecules on oxides, half of them on TiO₂. r²SCAN missed 14 measured shifts between two lines of one element in one sample by 0.30 eV on average, or 11% of their mean size (HSE06 by 0.31 eV and PBEsol by 0.29 eV), and by 1.1 at most, and had the right sign in 14 of the 14 of 0.2 eV or more. It missed 4 distances between lines of unlike elements by 0.34 eV on average, or 0.16% (HSE06 by 0.26 eV and PBEsol by 0.53 eV), and by 0.5 at most. That met our own marks. It had no case like this one, with such a species on this sort of substrate, so these values' errors may be larger. On the molecules by which we chose the PAW files, r²SCAN's shifts differed on average from those of all-electron PySCF, whose whole core relaxes, by 0.18 eV for Si (7%; 6 molecules; 0.11 eV in the final-state part alone), 0.04 eV for N (1%; 8 molecules; 0.02 eV in the final-state part alone), 0.05 eV for C (1%; 10 molecules; 0.03 eV in the final-state part alone) and 0.03 eV for O (2%; 8 molecules; 0.05 eV in the final-state part alone). In tests on a few insulators and semiconductors, a line moved by 0.03 eV on average and 0.16 at most with the holes twice as far apart, at the same coverage (21 holes, in PBEsol); by 0.03 eV on average and 0.10 at most with a thicker slab (9 holes, in PBEsol); by 0.01 eV on average and 0.08 at most with a finer k-mesh (15 holes, in PBEsol); by 0.03 eV on average and 0.13 at most with a cutoff of 600 eV and exact projectors (9 holes, in r²SCAN). Between our thin slabs of one compound, the distance of the substrate's own lines from each other varies by up to about 0.4 eV (0.7 in SrTiO₃). No shift of a surface species from a free molecule was checked against measurements, and such a one also has the error of the face's vacuum level. The lines are for this coverage, and include the field of the species in the other cells. In three PBEsol tests outside metals, a quarter of the coverage moved a line by 0.14 to 0.37 eV, or 14 to 27% of the species' change to the vacuum level. A line also depends on its structure: bonds 0.02 Å shorter moved one molecule's Hf 4f by 0.22 eV.", "substrate": {"about": "Its own lines are of a hole on one atom near the clean slab's middle, which is only 5 Å under its outermost atoms, moved by their initial-state shifts to the mean of that element's atoms there.", "binding_energy_eV": {"Si 2p3/2": {"r²SCAN": 108.86, "HSE06": 108.91, "PBEsol": 108.59}, "O 1s": {"r²SCAN": 538.2, "HSE06": 538.17, "PBEsol": 538.16}}, "standard_deviation_of_those_atoms'_levels_in_r²SCAN_eV": {"Si": 0.18, "O": 0.16}, "electronic_permittivity_in_the_slab's_middle_in_r²SCAN": 2.3, "change_of_the_vacuum_level_from_the_clean_face's_in_r²SCAN_eV": -0.08}, "lines": [{"line": "Si 2p3/2", "atom": "Si1", "which_is": "Si in SiH3(NiPr2) (which has no bond to the surface), bonded to 3 H and N", "atoms_like_it_with_itself": 1, "bond_lengths_ang": {"H": [1.48, 1.48, 1.49], "N": [1.77]}, "height_over_the_clean_face's_outermost_heavy_atom_ang": 2.3, "binding_energy_eV": {"r²SCAN": 106.52, "HSE06": 106.55, "PBEsol": 106.45}, "shifts": [{"from": "the substrate's own line", "eV": {"r²SCAN": -2.34, "HSE06": -2.36, "PBEsol": -2.13}, "initial-state_part_in_r²SCAN_eV": -2.17, "final-state_part_in_r²SCAN_eV": -0.17}, {"from": "free SiH3(NiPr2)'s Si bonded to 3 H and N", "eV": {"r²SCAN": 0.11, "HSE06": 0.11, "PBEsol": 0.07}, "initial-state_part_in_r²SCAN_eV": 0.7, "final-state_part_in_r²SCAN_eV": -0.59}], "in_r²SCAN": {"bader_charge_without_and_with_the_hole_e": [2.72, 2.06], "species'_gain_of_bader_electrons_with_the_hole": 0.06, "correction_for_the_hole's_images_already_included_eV": 2.56}}, {"line": "N 1s", "atom": "N2", "which_is": "N in SiH3(NiPr2) (which has no bond to the surface), bonded to 2 C and Si", "atoms_like_it_with_itself": 1, "bond_lengths_ang": {"C": [1.5, 1.51], "Si": [1.77]}, "hydrogen_bonds": ["accepted from O, 1.60 Å from the H"], "height_over_the_clean_face's_outermost_heavy_atom_ang": 0.5, "binding_energy_eV": {"r²SCAN": 403.99, "HSE06": 404.05, "PBEsol": 404.13}, "shifts": [{"from": "free SiH3(NiPr2)'s N bonded to 2 C and Si", "eV": {"r²SCAN": 0.36, "HSE06": 0.39, "PBEsol": 0.33}, "initial-state_part_in_r²SCAN_eV": 1.2, "final-state_part_in_r²SCAN_eV": -0.84}], "in_r²SCAN": {"bader_charge_without_and_with_the_hole_e": [-1.49, -1.32], "species'_gain_of_bader_electrons_with_the_hole": 0.12, "correction_for_the_hole's_images_already_included_eV": 2.41}}, {"line": "C 1s", "atom": "C3", "which_is": "C in SiH3(NiPr2) (which has no bond to the surface), bonded to H, N and 2 C", "atoms_like_it_with_itself": 2, "bond_lengths_ang": {"H": [1.09], "N": [1.51], "C": [1.52, 1.53]}, "height_over_the_clean_face's_outermost_heavy_atom_ang": -0.1, "binding_energy_eV": {"r²SCAN": 290.99, "HSE06": 291.04, "PBEsol": 291.01}, "shifts": [{"from": "free SiH3(NiPr2)'s C bonded to H, N and 2 C", "eV": {"r²SCAN": -0.37, "HSE06": -0.36, "PBEsol": -0.42}, "initial-state_part_in_r²SCAN_eV": 0.4, "final-state_part_in_r²SCAN_eV": -0.77}], "in_r²SCAN": {"bader_charge_without_and_with_the_hole_e": [0.34, -0.75], "species'_gain_of_bader_electrons_with_the_hole": 0.07, "range_of_the_like_atoms'_initial-state_shifts_from_this_one_eV": [0.0, 0.12], "correction_for_the_hole's_images_already_included_eV": 2.36}}, {"line": "C 1s", "atom": "C4", "which_is": "C in SiH3(NiPr2) (which has no bond to the surface), bonded to 3 H and C", "atoms_like_it_with_itself": 4, "bond_lengths_ang": {"H": [1.09, 1.09, 1.09], "C": [1.53]}, "height_over_the_clean_face's_outermost_heavy_atom_ang": 0.4, "binding_energy_eV": {"r²SCAN": 289.84, "HSE06": 289.85, "PBEsol": 289.81}, "shifts": [{"from": "free SiH3(NiPr2)'s C bonded to 3 H and C", "eV": {"r²SCAN": -0.46, "HSE06": -0.46, "PBEsol": -0.53}, "initial-state_part_in_r²SCAN_eV": 0.27, "final-state_part_in_r²SCAN_eV": -0.73}], "in_r²SCAN": {"bader_charge_without_and_with_the_hole_e": [-0.04, -1.14], "species'_gain_of_bader_electrons_with_the_hole": 0.06, "range_of_the_like_atoms'_initial-state_shifts_from_this_one_eV": [-0.07, 0.15], "correction_for_the_hole's_images_already_included_eV": 2.39}}], "agreement_of_the_functionals": {"shifts_whose_sign_they_agree_on": 4, "shifts_whose_sign_they_disagree_on": 0, "other_shifts_within_0.1_eV_of_zero_in_one_or_more": 1, "their_mean_span": "0.09 eV, or 13% of the shifts' mean size"}, "clean_face's_top_atoms'_binding_energies_in_r²SCAN_eV": ["Si bonded to 4 O, 1.7 Å deep: 108.88"], "structure": {"about": "In Å, with z along the outward normal. The atoms with lines are numbered, and the rest of the species and the slab's nearest atoms follow.", "cell_ang": [[12.048, 0.0, 0.0], [-0.184, 12.041, 0.0], [0.0, 0.0, 24.0]], "atoms": ["Si1 0.00 0.00 0.00", "N2 -0.12 -0.02 -1.76", "C3 -0.04 1.35 -2.37", "C4 -1.08 2.35 -1.86", "H 0.87 1.16 0.32", "H 0.64 -1.24 0.48", "H -1.31 0.16 0.68", "C -0.02 1.31 -3.89", "C -1.06 -1.00 -2.39", "C -1.00 -2.33 -1.65", "C -2.51 -0.53 -2.47", "H -2.09 2.11 -2.20", "H -1.09 2.41 -0.77", "H -0.83 3.34 -2.24", "H 0.93 1.74 -2.05", "H -0.97 0.99 -4.32", "H 0.77 0.66 -4.28", "H 0.18 2.32 -4.26", "H -0.70 -1.16 -3.41", "H -1.47 -2.25 -0.66", "H 0.02 -2.69 -1.54", "H -1.57 -3.07 -2.22", "H -2.65 0.33 -3.13", "H -3.12 -1.34 -2.87", "H -2.90 -0.26 -1.48", "H 1.33 -0.57 -2.13", "O 2.36 -0.94 -4.98", "O 1.49 -3.00 -3.58", "O 2.37 3.57 -3.08", "H 3.11 0.59 -2.68", "O -2.89 -11.18 -5.83", "H -5.52 -2.14 -2.13", "O 2.33 -0.82 -2.37", "O 0.00 -5.09 -3.54", "O -5.51 -2.92 -2.69", "O -0.63 3.30 -6.89", "O 1.65 4.26 -5.97", "O 3.76 1.30 -2.89", "O -2.63 -8.56 -4.78", "O 3.18 2.30 -5.31", "Si 2.59 -1.82 -3.61", "O -1.81 -4.15 -5.20", "O -5.35 -10.49 -2.63", "H 2.30 4.51 -3.29", "Si 3.51 2.65 -3.74", "O -2.29 -6.27 -3.58", "O -4.42 -8.04 -3.03", "Si 0.20 4.67 -6.56", "Si -3.42 -9.63 -5.73"]}, "run_times": ["the ground state of a slab in VASP, in PBEsol and then r²SCAN and then HSE06, with its answer to a field (126 atoms): 628 s on 16 vCPUs (Intel Xeon).", "a core hole of a slab in VASP, in PBEsol and then r²SCAN and then HSE06, 4 runs (126 atoms): 428 to 682 s each on 16 vCPUs (AMD EPYC, Intel Xeon)."]}